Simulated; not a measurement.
{"formula": "BaV2O5(SeO3)", "space_group": "Pnma", "property": "relaxed structure and ground state", "method": {"name": "optB86b-vdW", "program": "VASP 6.6.1", "in_general": "The crystal is relaxed with density functional theory in VASP, a plane-wave PAW code, using optB86b-vdW, a nonlocal van der Waals functional, with spin. DFT starts from a learned potential's guess (PET-MAD or PET-OMat) where that lies near the starting structure, and from the starting structure too where the guess goes far. A few collinear magnetic orders are tried wherever a moment survives, and the relaxation keeps the starting symmetry unless such an order lowers it. All this is at 0 K, for perfectly ordered crystals, without zero-point energy, spin–orbit coupling or a Hubbard U. VASP gives the energies, forces and stresses, and our own optimiser moves the atoms and the cell, with the stress corrected for the finite cutoff."}, "values": {"volume_Å3_per_atom": 14.0, "density_g_per_cm3": 4.41, "formation_energy_eV_per_atom": -2.293, "band_gap_eV": 1.83, "least_direct_gap_eV": 1.9, "magnetic_order": "none"}, "structure": {"cell": {"a": 13.886, "b": 5.395, "c": 8.968}, "sites": [["Ba", "4c", 0.0784, 0.25, 0.1928], ["V", "4c", 0.2857, 0.25, 0.4376], ["V", "4c", 0.3427, 0.25, 0.0261], ["Se", "4c", 0.1013, 0.25, 0.775], ["O", "4c", 0.277, 0.25, 0.1837], ["O", "4c", 0.3012, 0.25, 0.6145], ["O", "4c", 0.4563, 0.25, 0.077], ["O", "4c", 0.4813, 0.25, 0.7395], ["O", "8d", 0.1111, 0.0023, 0.9054], ["O", "8d", 0.1906, 0.0138, 0.4175]], "relaxed_in": "optB86b-vdW", "starting_structure": "a measured one from the Crystallography Open Database", "before_relaxation": {"space_group": "Pnma", "cell": {"a": 13.929, "b": 5.379, "c": 8.985}, "sites": [["Ba", "4c", 0.0768, 0.25, 0.1924], ["V", "4c", 0.2851, 0.25, 0.4332], ["V", "4c", 0.3419, 0.25, 0.0232], ["Se", "4c", 0.1009, 0.25, 0.779], ["O", "4c", 0.2772, 0.25, 0.18], ["O", "4c", 0.3011, 0.25, 0.6082], ["O", "4c", 0.4542, 0.25, 0.073], ["O", "4c", 0.4826, 0.25, 0.74], ["O", "8d", 0.1099, 0.0047, 0.9034], ["O", "8d", 0.1913, 0.0127, 0.4135]]}}, "measured": ["Measured at an unlisted temperature: a = 13.929 Å, b = 5.379 Å and c = 8.985 Å (Yeon et al., Inorganic Chemistry, 2011; COD 4327889). The relaxed volume is 0.2% smaller. In the measured cell, the relaxed fractional coordinates put every atom within 0.06 Å of its measured place."], "notes_on_the_results": {"notes": ["Relaxed BaV₂O₅(SeO₃): space group Pnma, 48 atoms in the primitive cell, 14.00 Å³ per atom, 4.41 g/cm³", "Neighbours: Ba has 12 O at 2.67 to 3.25 Å. V1 has 6 O (1 at 1.60, 4 at 1.84 to 2.00 and 1 at 2.28 Å) [VO₆ octahedron, uneven bonds, angles 82 to 101°]. V2 has 4 O (1 at 1.64, 1 at 1.68 and 2 at 1.79 Å) [VO₄ tetrahedron, angles 106 to 114°]. Se has 3 O (1 at 1.67 and 2 at 1.78 Å) [SeO₃ trigonal pyramid]. O1 has 2 V at 1.68 and 2.28 Å (144° apart) and 1 Ba at 2.76 Å. O2 has 1 V at 1.60 Å and 2 Ba at 3.25 Å. O3 has 1 V at 1.64 Å and 1 Ba at 2.67 Å. O4 has 1 Se at 1.67 Å and 2 Ba at 2.85 Å. O5 has 1 Se at 1.78 Å, 1 V at 2.00 Å (Se–O–V 131°) and 2 Ba at 2.94 and 3.09 Å. O6 has 2 V at 1.79 and 1.84 Å (133° apart) and 1 Ba at 2.85 Å. The shortest V–V distance is 3.33 Å and Ba–V 3.62 Å.", "DFT ends in this structure both from the starting structure and from a learned potential's guess.", "Formation energy: −2.293 eV per atom, from bcc Ba (space group Im-3m), bcc V (space group Im-3m), trigonal Se (space group P3_121) and O₂ molecules.", "Magnetism: no moments survive from a start with parallel spins.", "Band gap (optB86b-vdW): 1.83 eV, indirect, from the zone-boundary point k = (0, 0.5, 0.5) to Γ. The least direct gap is 1.90 eV, at Γ. Here k is in the reciprocal axes of the conventional cell."]}, "run_times": {"this_calculation": ["The learned potential PET-OMat, first guess at the structure, which DFT may not use (48 atoms): 17 s on 4 vCPUs (AMD EPYC).", "VASP, optB86b-vdW single point, 3 runs (48 atoms): from 7.2 min (8 k-points, spin-polarised, light settings) to 10 min (36 k-points) on 32 vCPUs, summing to 25 min.", "The learned potential PET-OMat, finite-difference Hessian to precondition DFT's relaxation, 2 runs (48 atoms): 11 to 12 s each on 4 vCPUs (Intel Xeon).", "VASP, optB86b-vdW relaxation, 2 runs (48 atoms, 6 steps): 19 min (8 k-points) and 20 min (6 k-points) on 32 vCPUs.", "VASP, optB86b-vdW single point with band energies (48 atoms, 16 k-points, bands at 57 k-points): 36 min on 32 vCPUs (AMD EPYC).", "Together these used 54 vCPU-hours."]}}